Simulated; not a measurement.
{"formula": "Ca5Au2", "space_group": "C2/c", "property": "optical response and colour of a metal", "method": {"name": "r²SCAN", "program": "dft", "known_error": "In our tests on 21 metals, its reflectance near 633 nm missed the measured one by 4 percentage points in the median, but by 19 to 28 in copper, TiN and AuAl₂, and in an earlier test by 38 in VN."}, "notes": ["The spectrum is that of independent particles, without local fields or spin–orbit coupling. The free electrons' damping isn't calculated, but taken as 0.1 eV. The transitions between bands are smeared by 0.1 eV, and their lifetimes, which would smooth peaks and dips, are left out.", "A reflectance is a flat surface's at normal incidence, and the colour is that of its mirror reflection in daylight. They and ε are means over polarisations. The film is free-standing and has that mean ε, and the sunlight is AM1.5G. The sphere is far smaller than the wavelength, and a value for a range is a mean over photon energy.", "r²SCAN puts the filled d bands of Au too high, so any transitions from them begin too low, in a true metal by some tenths of an eV.", "The lowest plasmon is taken as the first energy at which ε₁ rises through zero with an ε₂ under 2, or under 5 if that zero is sharp. The strongest peak of energy loss can lie far higher."], "structure": {"cell": {"a": 16.781, "b": 6.917, "c": 7.717, "beta": 97.73}, "sites": [["Ca", "4e", 0, 0.0744, 0.25], ["Ca", "8f", 0.0911, 0.3945, 0.921], ["Ca", "8f", 0.2178, 0.0799, 0.3162], ["Au", "8f", 0.1107, 0.2087, 0.5817]], "relaxed_in": "r²SCAN", "starting_structure": "a measured one from the Crystallography Open Database"}, "values": {"unscreened_plasma_energy_of_free_electrons_eV": 2.96, "least_unscreened_plasma_energy_over_polarisations_eV": 2.84, "polarisation_of_plasmon_and_onset": "none, as they are those of the mean ε", "lowest_plasmon_eV": 3.92, "interband_onset_eV": null, "width_of_clear_window_above_plasmon_eV": 0.0, "reflectance_percent": {"450 nm": 66, "550 nm": 67, "633 nm": 65, "650 nm": 65}, "permittivity_at_633_nm": {"ε1": -8.3, "ε2": 9.4}, "interband_ε2": {"0.5 eV": 78, "0.75 eV": 38, "1 eV": 23, "1.25 eV": 18, "1.5 eV": 14, "2 eV": 9.0, "3 eV": 2.3, "5 eV": 3.8}, "plasmonic_quality_−ε1/ε2_at_633_nm": 0.89, "colour_CIELAB": {"L*": 85, "a*": -2, "b*": 1, "C*": 2}, "sunlight_absorbed_by_an_opaque_piece_percent": 31, "daylight_through_a_10_nm_film_percent": 46, "width_of_hyperbolic_range_eV": 0.0, "absorption_of_a_small_sphere_in_water_um2_per_um3": {"400 to 700 nm": 55, "700 to 1350 nm": 6.8}, "mean_interband_ε2_from_800_to_2500_nm": 30}, "ground_state": {"method": "r²SCAN", "program": "dft", "energy_above_hull_meV_per_atom": 0, "magnetic_order": "none"}, "notes_on_the_results": {"notes": ["The free electrons' plasma energy is 2.96 eV (3.1 along b, 2.9 at 33° from c and 2.8 at 41° from a). With the transitions between bands, the lowest plasmon lies at 3.92 eV, where the mean ε₁ rises through zero and ε₂, with the free electrons' part, is 1.3.", "Up to 8 eV, the mean ε₂ of the transitions between bands has a local peak of 4.7 at 5.5 eV. It is already over 1 at 0.3 eV, the lowest energy that is looked at, so no onset is given. It is over 1 at the plasmon, so no clear window, in which it would stay under 1, opens there.", "At 633 nm, depending on the polarisation, the reflectance runs from 61 to 68%, a contrast of 7 points.", "Between 0.5 and 5 eV, a small sphere of it in water absorbs with its most prominent peak at 3.12 eV, where its cross-section for each volume is 153 μm² per μm³ and ε is −3.0 + 1.6i for the polarisation that absorbs most. The sphere's plasmon needs ε₁ near −3.5 and a small ε₂.", "From 5.60 eV to 6.04 eV, ε₁ is negative for one polarisation and positive for another, and that is the widest of several such stretches. But to count as hyperbolic it has to be larger in size than ε₂ in both, and no such range is 0.05 eV wide. Within that stretch it comes nearest at 5.92 eV, where ε is −0.86 + 3.9i at 6° from c and 0.28 + 3.6i nearly perpendicular to the bc plane."]}, "run_times": {"this_property": ["r²SCAN single point with independent-particle optics (14 atoms, 162 k-points, 169 empty bands): 1.8 h on 16 vCPUs (AMD EPYC)."]}}